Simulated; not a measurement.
{"formula": "BaC2O2N2", "space_group": "R-3c", "property": "surface energy and band edges", "of": {"face": "(1 0 -1 10)", "termination": "O, with N at 0.46 Å beneath it as cut"}, "method": {"name": "r²SCAN on a slab, with HSE06 for the band edges that are marked so", "program": "dft", "known_error": "In our tests on ten faces, ionisation energies were on average 0.4 eV off in HSE06 and 0.8 in r²SCAN, and up to 1.1 and 1.7 too low (MgO), and seven faces' affinities 0.3 and 0.4 eV off on average, and up to 0.9 and 1.2; the surface energy is untested."}, "notes": ["The band edges are the crystal's own, and leave out the face's states in the gap.", "The cut breaks 9.2 Ba–O (2.68 to 2.87 Å) and 2.3 Ba–N (2.98 Å) bonds per nm², for the two new faces together.", "The slab is bare and stoichiometric. A learned potential (PET-OMat) chose its cut and starting positions, from which r²SCAN relaxed it, with its middle held. A reconstruction may have been missed.", "The remaining notes are on the crystal's structure and ground state.", "The gap in r²SCAN is typically 20 to 30% too narrow, by our tests."], "caution": "Some of these results are doubtful; see the notes after them.", "structure": {"cell": {"a": 7.101, "c": 40.674}, "sites": [["Ba", "6a", 0, 0, 0.25], ["Ba", "12c", 0, 0, 0.1498], ["C", "36f", 0.038, 0.2023, 0.4621], ["O", "36f", 0.0068, 0.2685, 0.703], ["N", "36f", 0.0391, 0.2107, 0.5385]], "relaxed_in": "r²SCAN", "starting_structure": "a calculated one from the Materials Project", "slab": {"atoms": 252, "thickness_A": 20.4, "surface_cell": {"a": 7.1, "b": 24.58, "gamma": 90.0}}}, "values": {"surface_energy_J_per_m2": 0.35, "ionisation_energy_eV": 6.25, "electron_affinity_eV": 1.17, "ionisation_energy_hse06_eV": 6.84, "electron_affinity_hse06_eV": 0.85, "gap_at_face_eV": 4.61, "filled_surface_states_above_valence_top_eV": 0.46, "tensile_surface_stress_averaged_over_directions_N_per_m": 0.0, "outer_atoms_move_out_from_slab_middle_A": {"O": -0.94}}, "ground_state": {"method": "r²SCAN", "program": "dft", "energy_above_hull_meV_per_atom": 0, "magnetic_order": "none"}, "notes_on_the_results": {"notes": ["Relaxing moves O atoms by up to 1.1 Å, so the values are of a face that has rearranged, and may no longer end as it was cut.", "The remaining notes are on the crystal's structure and ground state.", "An estimate puts this formula's other structure higher. It rests on a stored DFT result in the DFT code's r²SCAN+rVV10, shifted by a fit to the scale of the DFT code's r²SCAN. Only the shift depends on a structure that a learned potential relaxed."]}, "run_times": {"this_property": ["The learned potential PET-OMat, first guess at the structure, which DFT may not use (42 atoms): 11 s on 4 vCPUs (AMD EPYC).", "The learned potential PET-OMat, screening and relaxations of candidate slabs, 4 runs: from 4.5 min (at most 128 atoms, 1 face) to 16 min (at most 200 atoms, 5 faces) on 16 vCPUs, summing to 38 min.", "r²SCAN relaxation in a fixed cell, 4 runs (cell with vacuum): from 69 s (42 atoms, 9 k-points, 14 steps) to 2.2 min (252 atoms, 3 k-points, 7 steps) on 16 vCPUs (AMD EPYC), summing to 7.1 min.", "r²SCAN single point, 5 runs (cell with vacuum): from 16 s (42 atoms, 9 k-points) to 85 s (252 atoms, 3 k-points) on 16 vCPUs (AMD EPYC), summing to 3.8 min.", "r²SCAN single point, 3 runs (42 atoms): from 24 s (18 k-points) to 36 s (24 k-points) on 4 vCPUs (AMD EPYC), summing to 88 s.", "r²SCAN single point with band energies (252 atoms, 3 k-points, bands at 10 k-points, cell with vacuum): 5.5 min on 16 vCPUs (AMD EPYC).", "r²SCAN single point with band energies (42 atoms, 16 k-points, bands at 1 k-point): 17 s on 4 vCPUs (AMD EPYC).", "HSE06 single point with band energies (42 atoms, 16 k-points, bands at 1 k-point): 39 s on 16 vCPUs (Intel Xeon).", "HSE06 single point (168 atoms, 2 k-points, cell with vacuum): 3.1 min on 16 vCPUs (AMD EPYC).", "Together these used 16 vCPU-hours.", "These runs were for 3 cuts of its faces together."]}}